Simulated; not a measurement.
{"property": "adsorption energy", "adsorbate": "H2O2", "adsorbate_name": "hydrogen peroxide", "adsorbate_formula": "H2O2", "surface": "bare Ta(110)", "series": ["Adsorption of oxidants on bare Ta(110), changing the oxidant", "Adsorption of H2O2 on the close-packed faces of bare metals, changing the metal"], "definition": "The energy of the slab with one adsorbate, less those of the relaxed clean slab and the free adsorbate, so that a negative one means binding. It has no zero-point, thermal or spin–orbit term.", "method": "Plane-wave PAW DFT in our DFT code, with a dipole correction and Gaussian smearing of 0.2 eV, extrapolated to none. r²SCAN+rVV10 relaxed the slabs at a cutoff of 570 eV with a shifted 3×3 mesh. rev-vdW-DF2, vdW-DF2 and RPBE each relaxed the lowest structure and its references again, with no search of its own (so a looser form may be lower in it) and with the slab scaled to its own lattice, at 510 eV (570 for vdW-DF2). VASP 6.6.1 repeated the main single points at 600 eV, from two starts of the spins and with a free moment. Its slabs had real-space projectors, and each of their starts began with a rough run in RPBE. The free adsorbate is in a box, at Γ with 0.01 eV of smearing. Our DFT code's cutoffs are the middle of a smooth edge, and its single points have its search for lower electronic states. The slab's runs have no spin.", "slab": "The slab was cut from the bulk crystal, with 4 atomic layers. The lowest 2 are held at the bulk's places. Its cell has 64 Ta, and one adsorbate on one side, which is 0.81 per nm².", "search": "The learned potential PET-MAD with D3 and another learned potential proposed poses from 208 starts and 48 further moves. DFT took a few steps in 5 trials, and went on to relax 2. The search was for the whole molecule, and didn't look for its reactions, whose products may lie much lower. Starts were put in contact, so a barrier may lie between the gas and a structure here.", "known_errors": "Against 21 measured energies of atoms, CH₃, CO and NO on late transition metals, most at a higher coverage than ours, r²SCAN+rVV10 failed our check. It missed them by 0.55 eV on average (23% of their mean), always binding too strongly, and changes between like cases by 0.14 eV (38%). The other methods' errors in the energies were 20% in rev-vdW-DF2, 8% in vdW-DF2 and 8% in RPBE. For CO and NO alone r²SCAN+rVV10's error was 51%, and it put CO on another site on 4 of 5 metals where it is measured on top. Against the RPA on its own structures, on Cu, Ru, Mo and TiN, r²SCAN+rVV10 bound molecules more strongly by 0.42 eV on average (44%, in 38 cases), and atoms and radicals by 0.45 eV (12%, in 17). rev-vdW-DF2 did so by 21% and 13%. In 70 random cases, two searches that were at least as thorough as this one differed by over 0.05 eV in five (by up to 1.2 eV, or about 50%), and in a sixth only one of them found a minimum with the molecule whole. So a lower structure is missed in a few per cent or more. In 25 cases, 1.3 to 2 times the area moved the energy by 0.02 eV on average (1%), and 0.19 at most. On ten metallic faces two more held layers moved CO's and O's energies by 0.06 eV on average (2%), and by 0.13 at most.", "outcome": "No start stayed whole when DFT relaxed it, even one that began with no bond to the surface, so there is no value for the whole adsorbate. The rest is for the lowest product of those starts or of the same at other sites, which needn't be the lowest that there is.", "energy_of_that_product_eV": {"r²SCAN+rVV10": -8.3, "rev-vdW-DF2": -7.5, "vdW-DF2": -7.26, "RPBE": -6.63, "r²SCAN+rVV10 in VASP": -8.32}, "agreement": "The 4 functionals agree on the sign. They span 1.67 eV, or 20% of r²SCAN+rVV10's value.", "in_r²SCAN+rVV10": {"geometry": {"about": "A bond here is a distance within 0.4 Å of the sum of two covalent radii, or 0.3 Å with H.", "binding": "It is split into 2 × OH (bonded to the surface's Ta). Within the adsorbate 1 O–O bond opened.", "bonds_to_the_surface": {"adsorbate O (which had bonds to 1 H and 1 O) to surface Ta": {"ang": [2.18, 2.19, 2.22, 2.23, 2.23, 2.25], "bond_index_ICOBI": [0.37, 0.37, 0.33, 0.32, 0.33, 0.3]}}, "height_of_its_lowest_O_over_the_outermost_Ta_ang": 1.34, "its_most_changed_bonds_free_and_adsorbed_ang": {"O–H": [[0.966, 0.964], [0.965, 0.964]]}, "largest_move_in_the_slab_but_for_H_ang": {"Ta": 0.13}, "shortest_distance_to_its_periodic_images_ang": 8.34}, "rVV10's_term_within_the_whole_eV": -0.26, "bader_charges_e": {"net_on_the_adsorbate's_atoms": -1.46, "at_its_closest_bonds_before_and_after": {"adsorbate O (which had bonds to 1 H and 1 O)": [-0.57, -1.34], "surface Ta": [-0.13, 0.17]}}, "dipole_of_the_free_adsorbate_debye": 1.75, "work_function_clean_and_covered_eV": [4.98, 4.23], "d_band_centre_of_the_clean_site_from_the_fermi_level_eV": {"Ta": 1.24}, "other_relaxed_structures": [{"binding": "It is split into 2 × OH (bonded to the surface's Ta). Within the adsorbate 1 O–O bond opened.", "energy_from_the_same_zero_eV": -8.19}], "structure": {"about": "In Å, from the slab's nearest atom, with z along the outward normal.", "cell_ang": [[11.41, 0.0, 0.0], [-3.803, 10.757, 0.0], [0.0, 0.0, 24.0]], "adsorbate": ["O -3.31 -1.60 1.29", "O -0.40 -1.71 1.30", "H -3.37 -1.59 2.26", "H -0.30 -1.74 2.26"], "nearest_atoms_of_the_slab": ["Ta 0.00 0.00 0.00", "Ta -2.91 0.09 -0.04", "Ta -1.87 -2.76 0.01", "Ta 1.03 -2.77 -0.04", "Ta -4.76 -2.70 -0.01", "Ta -5.80 0.06 -0.08", "Ta -3.82 -1.34 -2.27", "Ta -0.96 -1.35 -2.25", "Ta 2.84 0.01 -0.08", "Ta -0.92 -5.41 -0.06"]}}, "as_the_other_functionals_relaxed_it": {"rev-vdW-DF2": {"lattice_longer_by_percent": 0.2, "bond_from_its_O_to_Ta_ang": 2.2}, "vdW-DF2": {"lattice_longer_by_percent": 2.7, "bond_from_its_O_to_Ta_ang": 2.26}, "RPBE": {"lattice_longer_by_percent": 1.4, "bond_from_its_O_to_Ta_ang": 2.23}}, "orbital_levels_from_the_vacuum_eV": {"about": "An empty level within 1.2 eV of the vacuum is left out.", "r²SCAN+rVV10": {"free_adsorbate": {"highest_filled": -6.84}}}, "runs_below": "They are those on the slab with its adsorbate, and any that ran out of memory. The references' had like inputs, and are left out with their warnings. The first steps were stopped after six on purpose, which our DFT code can call a failure.", "run_times": ["relaxations with a learned potential, and not DFT (68 atoms): 14 s on one shared H100.", "search for poses with the learned potential PET-MAD-S 1.6.0 and D3 (68 atoms): 439 s on 16 vCPUs (Intel Xeon).", "run in our DFT code that needed more memory, 8 runs: 176 to 841 s each on 8 vCPUs (AMD EPYC, Intel Xeon).", "r²SCAN+rVV10 first steps from several poses in our DFT code (68 atoms): 1,707 s on 16 vCPUs (Intel Xeon).", "r²SCAN+rVV10 relaxation in our DFT code, 2 runs (68 atoms): 260 to 1,416 s each on 16 vCPUs (AMD EPYC).", "r²SCAN+rVV10 single point in our DFT code (68 atoms): 741 s on 16 vCPUs (AMD EPYC).", "r²SCAN+rVV10 single point in our DFT code (68 atoms): 868 s on 8 vCPUs (Intel Xeon).", "rev-vdW-DF2 relaxation in our DFT code (68 atoms): 687 s on 8 vCPUs (Intel Xeon).", "rev-vdW-DF2 single point in our DFT code (68 atoms): 302 s on 8 vCPUs (Intel Xeon).", "vdW-DF2 relaxation in our DFT code (68 atoms): 316 s on 16 vCPUs (Intel Xeon).", "vdW-DF2 single point in our DFT code (68 atoms): 286 s on 8 vCPUs (AMD EPYC).", "RPBE relaxation in our DFT code (68 atoms): 652 s on 8 vCPUs (Intel Xeon).", "RPBE single point in our DFT code (68 atoms): 256 s on 8 vCPUs (AMD EPYC)."]}